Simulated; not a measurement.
{"defect": "a vacancy of O", "passivant": "2 F", "place": "5.7 Å into the amorphous SiO₂ from interface 1, amorphous InGaZnO₄ under amorphous SiO₂", "stack": "amorphous SiO₂ on amorphous InGaZnO₄ (model 2)", "series": ["the passivants of one O vacancy (at O130, a vacancy of O) in a stack of amorphous SiO₂ on amorphous InGaZnO₄ (model 2), by the passivant", "2 F at the O vacancy of amorphous SiO₂ in a stack of amorphous SiO₂ on amorphous InGaZnO₄ (model 2), by its depth at interface 1, amorphous InGaZnO₄ under amorphous SiO₂"], "model": "The clean cell has 245 atoms and is 11.0 × 11.0 Å in the plane. It repeats 14 Å of amorphous InGaZnO₄ and 13 Å of amorphous SiO₂, with no vacuum. The periodic stack has 14 Å of amorphous InGaZnO₄ and 13 Å of amorphous SiO₂, with two abrupt interfaces and no hydrogen. Both glasses were melted and quenched together, with walls to keep their cations from mixing, on the learned potential NEP89, and then annealed on the learned potential PET-MAD, while a restraint kept the layers from polarising along the normal. This one was chosen from 8 that r²SCAN relaxed, by their energies, gaps, built-in fields and odd coordinations. r²SCAN aged it by keeping whichever of 280 local disturbances lowered it, and relaxed its atoms and its period at a fixed area. It is one model of many possible local structures.", "method": "Plane-wave PAW DFT in our DFT code, with waves that fade out about a cutoff of 510 eV and end at 561, the one k-point (¼, ¼, ¼) and 0.01 eV of Gaussian smearing. The meta-GGA r²SCAN and the screened hybrid HSE06 each relaxed all the atoms, at a fixed lattice. The learned potential PET-MAD, which knows no charge, relaxed 48 starts of the bare defect and 54 with the passivant, and proposed their forms. Rough neutral single points, and then the relaxed states' orbitals, suggested which charges could be stable with the Fermi level between about -1.2 and 4.2 eV on HSE06's scale below. No charge past ±4 was tried, nor past ±2 in a cell that differs from the clean one only by an O atom or an added H. r²SCAN relaxed the likeliest forms, and any that were built by rule, with the charge +2, +1 or 0 when bare and 0 with the passivant. In each charge that the bare defect or the passivated one held, it also relaxed any new form among the lowest two that another learned potential found from those forms and 32 or more distortions. For the bare and the passivated defect that search had two rounds, whose starts and forms are counted together, repeats included. The second had more and other distortions, and handed up to twice as many forms to r²SCAN. HSE06 relaxed the lowest of them, and further starts. Each charge's lowest state was then solved again with a free spin and a search for lower electronic states. A charge counts only if it stays at the defect, and its periodic images are removed by this study's own solution of Komsa and Pasquarello's model for layered dielectrics. The single points are only of the charges that HSE06 holds. So small a cell can't show a shallow level. A layer's band edges are calculated apart, in the same functional on a k-mesh, and lined up by the potential at its inner atoms. They are the bulk material's, and lack a thin layer's confinement, though a monolayer's are those of the lone sheet. A crystal's have r²SCAN's shift from spin–orbit coupling, which nothing else has, and a glass's lie in the tails of its bands. No energy has vibrations or temperature.", "known_errors": "Against 10 measured activation energies of H₂'s reaction with dangling bonds and of the H's loss, with zero-point terms, HSE06 was 0.35 eV off on average (16% of their size). That missed our marks, but beat predicting no change between like cases. The others' mean misses were: HISS 0.36 eV (17%), r²SCAN 0.39 eV (18%). At the Si and Ge of a channel, its barriers counted from H₂ in the gas were on average 0.33 eV too low (21%), and its energies to free an H atom 0.48 eV too high (18%). Some of the measured barriers count from H₂ dissolved in the oxide, which could move that first error by 0.1 eV (6%) either way. Those are all in Si, SiGe, SiC or SiO₂, and no other material's, passivant's or step's energy was checked. r²SCAN's anharmonic X–H stretches were on average 2.6% from 12 measured ones, some of them on free surfaces. That failed our check, as it did no better between like cases than predicting no change. Against 10 measured levels of dangling bonds at Si and SiC under SiO₂, HSE06 was 0.58 eV off on average (28% of the gap). That failed our check, as it did no better between like cases than predicting no change. On Si its +1/0 levels were on average 0.31 eV too low (28%), and its 0/−1 levels 0.13 eV too high (12%). On SiC those of a C adatom over a second-layer C, which may not be the measured centre, were 2.01 eV too high (62%). Against 46 measured levels of main-group defects in bulk crystals, placed in the middle of such stacks' channels, HSE06 gave a value for 43, and was 0.13 eV off on average (7% of the gap). That missed our marks, but beat predicting no change between like cases. Against 24 measured levels of transition metals placed likewise, HSE06 was 0.18 eV off on average (13% of the gap). That passed our check. Against 9 measured levels in insulators, which are less surely assigned, HSE06 gave a value for 7, and was 0.54 eV off on average (8% of the insulator's calculated gap), mostly too low. That missed our marks, but beat predicting no change between like cases. Against 36 measured valence offsets at insulators, HSE06 was 0.73 eV off on average (36% of their size), mostly too low. That missed our marks, but beat predicting no change between like cases. HSE06's isotropic hyperfine couplings were a median of 22% from 9 measured ones. That missed our marks, but beat predicting no change between like cases. This stack's HSE06 barrier for holes from amorphous InGaZnO₄ into amorphous SiO₂, as a mean over its interfaces, is 0.48 eV (30%) under one laboratory's measurement. A 4×4 k-mesh moved r²SCAN's formation energies of seven defects by up to 0.03 eV (about 1%) in a stack on Si that is 12 Å wide, and a Si vacancy's by 0.18 eV (about 5%) in one of 11 Å. The search for forms had one round unless the method says two, and it can miss a lower one, above all in a glass. After one round, a harder search put some charge over 0.1 eV lower in r²SCAN in 18 of 70 random defects, by 0.55 eV on average (19% of those formation energies) and up to 1.3. After two, a third round did so in 8 of 50 others, by 0.47 eV on average (23% of those formation energies) and up to 1.0. A state with fewer than two unpaired electrons had our DFT code's light search for lower electronic states, and its standard one lowered none of 180 such states. In 139 defects, VASP's r²SCAN levels on the same structures differed by 0.02 eV on average (0.8% of the first layer's HSE06 gap). In 73 cases drawn at random, a wider search from another seed found a passivated form over 0.1 eV lower in r²SCAN for 21, by up to 3.44 eV (74% of its binding energy). In 69 cases, VASP's r²SCAN binding energy on the same structures differed by 0.03 eV on average (0.5%).", "notes": ["The lone interstitial: In HSE06's charge 0 it brings the new bond Si155–F246. In HSE06's charge −1 it brings the new bond Si150–F246.", "Bare: The defect may have further levels in its own layer's wider gap, since a charge whose orbital lies in the bands of amorphous InGaZnO₄ can't be kept on it here.", "Bare: At a level outside the gap of amorphous InGaZnO₄, one of the two charges would in time give its carrier to those bands. It stays at the defect here, since this thin cell's gap is wider or its own atoms hold it.", "With the passivant: No other charge was run, as no form had an orbital at the defect that could take one in that range. This cell can't show a shallow level.", "With the passivant: The defect may have further levels in its own layer's wider gap, since a charge whose orbital lies in the bands of amorphous InGaZnO₄ can't be kept on it here."], "conventions": "Edges, levels and orbitals count from each functional's own valence edge of amorphous InGaZnO₄, where that layer comes nearest to the bare defect, though a lone interstitial inside that layer counts from the edge at its own place. A built-in field makes that edge vary with depth, which moves any energy that changes the charge. A binding energy is what it takes to remove the passivant, and a reaction energy is negative where passivation gives energy off. An energy at an edge or at mid-gap has the Fermi level there in amorphous InGaZnO₄, and each defect in its lowest held charge. Atoms keep their numbers in the clean stack, added ones follow those, and z runs across the layers. Each near atom is at its periodic image nearest the defect, so a bond may cross the cell's edge. An IAO charge is an atom's charge in our DFT code's intrinsic atomic orbitals.", "band_edges_eV": {"HSE06": {"amorphous InGaZnO₄": {"valence": 0.0, "conduction": 2.62}, "amorphous SiO₂": {"valence": -1.16, "conduction": 6.31}}, "HISS": {"amorphous InGaZnO₄": {"valence": 0.0, "conduction": 3.55}, "amorphous SiO₂": {"valence": -1.31, "conduction": 7.24}}, "TASK": {"amorphous InGaZnO₄": {"valence": 0.0, "conduction": 2.47}, "amorphous SiO₂": {"valence": -1.36, "conduction": 7.13}}, "r²SCAN": {"amorphous InGaZnO₄": {"valence": 0.0, "conduction": 1.51}, "amorphous SiO₂": {"valence": -1.13, "conduction": 5.24}}}, "binding_energy_eV": {"against 2 free F atoms": {"with both in charge 0": {"HSE06": 10.51, "HISS": 10.8, "r²SCAN": 11.0}, "at the valence edge": {"HSE06": 7.22, "HISS": 6.59, "r²SCAN": 9.44}, "at mid-gap": {"HSE06": 9.84, "HISS": 10.14, "r²SCAN": 10.95}, "at the conduction edge": {"HSE06": 10.51, "HISS": 10.8, "r²SCAN": 11.0}}, "against 2 separate atoms of interstitial F, as found at one place 5.4 Å into the amorphous SiO₂": {"at the valence edge, where HSE06 gives that the charge 0": {"HSE06": 4.55, "r²SCAN": 6.14}, "at mid-gap, where HSE06 gives that the charge 0": {"HSE06": 7.17, "r²SCAN": 7.65}, "at the conduction edge, where HSE06 gives that the charge −1": {"HSE06": 6.51, "r²SCAN": 7.02}}}, "reaction_energy_at_mid-gap_eV": {"exchanging atoms with F₂ molecules": {"HSE06": -8.29, "HISS": -8.85, "r²SCAN": -9.24}, "from 2 HF, giving off H₂": {"HSE06": -2.48, "HISS": -2.77, "r²SCAN": -3.6}}, "effect on the gap of amorphous InGaZnO₄": {"bare, it has a deep level in the gap; with the passivant, it is neutral across the gap": ["HSE06", "HISS", "r²SCAN"]}, "lowest_held_charges_as_the_Fermi_level_rises_through_that_gap": {"bare": {"HSE06": ["+2", "0"], "HISS": ["+2", "0"], "TASK": ["+2", "0"], "r²SCAN": ["+2", "0"]}, "passivated": {"HSE06": ["0"], "HISS": ["0"], "r²SCAN": ["0"]}}, "charge_transition_levels_eV": {"bare": {"+2/+1, which are never the lowest together in HSE06": {"HSE06": 2.92, "HISS": 3.36, "TASK": 2.47, "r²SCAN": 1.9}, "+2/0": {"HSE06": 1.64, "HISS": 2.1, "TASK": 1.14, "r²SCAN": 0.78}, "+1/0, which are never the lowest together in HSE06": {"HSE06": 0.37, "HISS": 0.85, "TASK": -0.2, "r²SCAN": -0.34}}, "passivated": "No deep level was found."}, "agreement_of_the_functionals": {"spread_of_the_binding_energy_at_mid-gap": "1.11 eV, or 11% of HSE06's binding energy", "all_give_the_reaction_with_the_elements_one_sign": true, "all_give_one_effect_on_the_gap": true}, "bare_at_mid-gap_in_HSE06": [{"charge": "+2", "net_spin_moment_mu_B": 0, "atoms": [{"atom": "Si170", "bonds_angstrom": {"O118": 1.572, "O194": 1.584, "O97": 1.634, "O91": 1.785}, "bond_angles_degrees": [86.4, 110.7, 111.2, 111.3, 112.0, 122.4], "iao_charge": 1.85, "iao_charge_in_the_clean_stack": 1.85}, {"atom": "Si152", "bonds_angstrom": {"O220": 1.585, "O213": 1.597, "O95": 1.636, "O237": 1.783}, "bond_angles_degrees": [85.5, 110.4, 111.8, 112.9, 115.6, 118.1], "iao_charge": 1.86, "iao_charge_in_the_clean_stack": 1.85}, {"atom": "In34", "bonds_angstrom": {"O98": 2.012, "O222": 2.097, "O78": 2.102, "O183": 2.244, "O82": 2.284}, "iao_charge": 1.28, "iao_charge_in_the_clean_stack": 1.29}, {"atom": "O192", "bonds_angstrom": {"Si158": 1.597, "In36": 2.28, "In23": 2.307}, "bond_angles_degrees": [91.8, 100.2, 105.3], "iao_charge": -0.9, "iao_charge_in_the_clean_stack": -0.91}], "distances_across_the_defect_angstrom": {"Si170–Si152": 4.5}, "new_bonds_angstrom": {"In36–O192": 2.28, "O91–Si170": 1.79, "Si152–O237": 1.78}, "broken_bonds_angstrom": {"In34–O192": 3.14}, "largest_move_of_a_host_atom_angstrom": {"within 5 Å": 1.49, "beyond": 0.94}, "included_correction_for_periodic_images_eV": 0.51}], "passivated_in_HSE06": [{"charge": "0", "net_spin_moment_mu_B": 0, "atoms": [{"atom": "F246", "bonds_angstrom": {"Si152": 1.572}, "iao_charge": -0.54}, {"atom": "F247", "bonds_angstrom": {"Si170": 1.579}, "iao_charge": -0.54}, {"atom": "Si170", "bonds_angstrom": {"F247": 1.579, "O97": 1.592, "O194": 1.602, "O118": 1.626}, "bond_angles_degrees": [103.7, 108.2, 109.8, 109.9, 109.9, 115.1], "iao_charge": 1.91, "iao_charge_in_the_clean_stack": 1.85}, {"atom": "Si152", "bonds_angstrom": {"F246": 1.572, "O95": 1.612, "O213": 1.616, "O220": 1.617}, "bond_angles_degrees": [104.1, 106.2, 108.1, 109.1, 112.9, 115.8], "iao_charge": 1.91, "iao_charge_in_the_clean_stack": 1.85}], "distances_across_the_defect_angstrom": {"Si170–Si152": 4.44}, "new_bonds_angstrom": {"Si152–F246": 1.57, "Si170–F247": 1.58}, "largest_move_of_a_host_atom_angstrom": {"within 5 Å": 1.23, "beyond": 0.17}, "included_correction_for_periodic_images_eV": 0.0, "near_atoms_angstrom": {"Si170": [1.24, 0.53, -0.4], "F246": [-1.36, -0.49, 0.47], "O194": [1.22, -0.55, 0.78], "O118": [0.28, 0.05, -1.62], "O97": [0.92, 1.98, 0.18], "Si145": [1.26, -2.16, 0.86], "F247": [2.71, 0.67, -0.97], "Si152": [-2.71, -1.3, 0.44], "O91": [-1.39, 2.55, 1.18], "Si151": [0.11, 0.11, -3.22], "O235": [0.07, -2.85, 1.71], "O95": [-3.0, -1.64, -1.1], "O195": [2.58, -1.55, -2.42], "O220": [-2.49, -2.67, 1.26], "O213": [-3.77, -0.31, 1.15], "O203": [-3.6, 2.03, -0.05], "O184": [1.59, 0.52, -3.79], "Si171": [-1.25, -3.72, 1.38], "Si167": [-4.16, 1.26, 1.31], "Si144": [2.84, -0.51, -3.63], "O243": [4.14, 0.38, -3.52]}}], "higher_forms_with_the_passivant": {"charge 0": {"r²SCAN": [{"eV_higher": 0.27, "net_spin_moment_mu_B": 0, "new_bonds_angstrom": {"Si152–F246": 1.57, "Si170–F247": 1.58}}]}}, "run_times": ["r²SCAN relaxation in our DFT code, 37 runs (244 to 246 atoms): 64 to 894 s each on 16 vCPUs (AMD EPYC, Intel Xeon).", "search of the defect's forms with the learned potential PET-MAD, 6 runs (244 to 246 atoms): 239 to 907 s each on 16 vCPUs (AMD EPYC, Intel Xeon).", "r²SCAN single point with a search for lower states in our DFT code, 7 runs (244 to 246 atoms): 119 to 650 s each on 16 vCPUs (AMD EPYC).", "r²SCAN rough single points on the proposed forms in our DFT code, 8 runs (244 to 246 atoms): 96 to 181 s each on 16 vCPUs (AMD EPYC).", "relaxations with a learned potential, and not DFT, 11 runs (244 to 246 atoms): 6 to 15 s each on one shared H100.", "HSE06 relaxation in our DFT code (245 atoms): 499 s on 16 vCPUs (AMD EPYC).", "HSE06 single point with a search for lower states in our DFT code, 7 runs (244 to 246 atoms): 33 to 75 s each on one H200.", "HSE06 relaxation in our DFT code, 8 runs (244 to 246 atoms): 16 to 36 s each on one H200.", "HISS single point with a search for lower states in our DFT code, 5 runs (244 to 246 atoms): 60 to 87 s each on one H200.", "TASK single point with a search for lower states in our DFT code, 4 runs (244 to 245 atoms): 170 to 557 s each on 16 vCPUs (AMD EPYC, Intel Xeon)."]}